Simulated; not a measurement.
{"formula": "Rb2Zr3OF12", "space_group": "R-3m", "property": "lattice thermal conductivity", "of": {"temperature_K": 600}, "method": {"name": "the phonons' Boltzmann equation with three-phonon, four-phonon and isotope scattering, and wave-like tunnelling between branches, on forces from r²SCAN", "program": "The DFT code, phono3py 4.13 and FourPhonon 1.3, with our own scripts for the force constants", "known_error": "In our test of r²SCAN near 300 K on 7 crystals with such strongly damped phonons, it was typically a factor of 1.4 from the measured value, and mostly too low."}, "notes": ["The conductivity is a mean over directions, for the perfect lattice as it is at 0 K, whether or not that survives to this temperature.", "The force constants were fitted to the forces in 40 randomly displaced supercells, with Born charges found by perturbation theory with r²SCAN.", "The strongest bonds set the cubic forces' share, which says little of a loosely held atom.", "The carriers' medians are weighted by the heat that each mode carries, and that of the free path needn't be the product of the other two. These medians follow whichever modes still carry the heat, so more scattering can raise them.", "Branches are counted from the lowest at each wavevector.", "The phonons' mesh has 225 wavevectors, and a listed mode's share of the heat is that of all its equivalent wavevectors together. The modes nearest Γ also stand for the longer waves that the mesh misses, so their shares, and those of the lowest frequencies, depend on the mesh. The four-phonon rates are sampled at random, so the lifetime and share of a mode that is scattered mostly that way can be far off.", "Tunnelling between branches is in the conductivity, and is left out of the shares of the heat and of the medians.", "An element's sites are numbered in the order in which the structure lists them.", "Wavevectors q are in the reciprocal axes of the conventional cell.", "The remaining notes are on the crystal's structure and ground state.", "The gap of a halide in r²SCAN is typically 25 to 35% too narrow, by our tests."], "caution": "Some of these results are doubtful; see the notes after them.", "structure": {"cell": {"a": 7.741, "c": 29.829}, "sites": [["Rb", "3a", 0, 0, 0], ["Rb", "3b", 0, 0, 0.5], ["Rb", "6c", 0, 0, 0.1371], ["Zr", "18h", 0.151, 0.849, 0.273], ["O", "6c", 0, 0, 0.2876], ["F", "18f", 0.3513, 0, 0], ["F", "18h", 0.1119, 0.8881, 0.5944], ["F", "18h", 0.1439, 0.8561, 0.2065], ["F", "18h", 0.1636, 0.8364, 0.9257]], "relaxed_in": "r²SCAN", "starting_structure": "a measured one from the Crystallography Open Database"}, "values": {"conductivity_W_per_m_K": 0.94, "conductivity_by_axis_W_per_m_K": {"a": 1.1, "b": 1.1, "c": 0.62}, "isotopically_pure_conductivity_W_per_m_K": 0.94, "conductivity_in_100_nm_grains_W_per_m_K": 0.92, "conductivity_by_axis_within_one_100_nm_grain_W_per_m_K": {"a": 1.1, "b": 1.1, "c": 0.6}, "frequency_below_which_heat_is_carried_in_100_nm_grains_cm-1": {"50%": 68, "90%": 285}, "percent_of_heat_by_the_lowest_three_branches_in_100_nm_grains": 39, "lattice_thermal_diffusivity_mm2_per_s": 0.34, "isochoric_heat_capacity_MJ_per_m3_K": 2.76, "heat_carriers": {"median_free_path_nm": 5.0, "median_speed_km_per_s": 2.2, "median_lifetime_ps": 1.8, "percent_of_heat_capacity_that_carries_half_the_heat": 0.65}, "frequency_below_which_heat_is_carried_cm-1": {"50%": 67, "90%": 256}, "percent_of_heat_by_frequency_cm-1": {"0 to 50": 40, "50 to 100": 34, "100 to 150": 8, "150 to 200": 5, "200 to 250": 3, "250 to 300": 1, "300 to 350": 1, "350 to 400": 1, "400 to 450": 1, "450 to 500": 1, "over 500": 4}, "percent_of_heat_by_branch": {"1": 12, "2": 22, "3": 6, "4": 4, "5": 1, "6": 2, "7 to 108": 52}, "modes_that_carry_the_most_heat": [{"branch": 2, "at": "q = (1/5, 0, 0)", "equivalent_wavevectors": 6, "frequency_cm-1": 31, "speed_km_per_s": 2.7, "lifetime_ps": 5.5, "percent_of_heat": 4.6}, {"branch": 2, "at": "q = (0, 1/5, 1/3)", "equivalent_wavevectors": 6, "frequency_cm-1": 32, "speed_km_per_s": 2.6, "lifetime_ps": 6.5, "percent_of_heat": 4.5}, {"branch": 3, "at": "q = (0, 0, 1/3)", "equivalent_wavevectors": 2, "frequency_cm-1": 15, "speed_km_per_s": 4.0, "lifetime_ps": 16, "percent_of_heat": 2.9}, {"branch": 2, "at": "q = (1/5, 0, 1/3)", "equivalent_wavevectors": 6, "frequency_cm-1": 33, "speed_km_per_s": 2.7, "lifetime_ps": 3.8, "percent_of_heat": 2.8}, {"branch": 8, "at": "q = (0, 1/5, 1)", "equivalent_wavevectors": 6, "frequency_cm-1": 68, "speed_km_per_s": 4.3, "lifetime_ps": 2.2, "percent_of_heat": 2.7}, {"branch": 2, "at": "q = (0, 1/5, 2/3)", "equivalent_wavevectors": 6, "frequency_cm-1": 35, "speed_km_per_s": 2.4, "lifetime_ps": 5.6, "percent_of_heat": 2.6}, {"branch": 8, "at": "q = (1/5, 0, 1)", "equivalent_wavevectors": 6, "frequency_cm-1": 69, "speed_km_per_s": 4.4, "lifetime_ps": 1.8, "percent_of_heat": 2.3}, {"branch": 8, "at": "q = (0, 1/5, 2/3)", "equivalent_wavevectors": 6, "frequency_cm-1": 68, "speed_km_per_s": 3.9, "lifetime_ps": 1.8, "percent_of_heat": 2.2}], "heat_capacity_weighted_anharmonic_linewidth_percent_of_frequency": 7.4, "cubic_forces_at_classical_thermal_displacements_percent_of_harmonic": 22, "four_phonon_percent_of_heat_carrying_phonons_scattering": 18, "tunnelling_percent_of_conductivity": 58}, "ground_state": {"method": "r²SCAN", "program": "dft", "energy_above_hull_meV_per_atom": 0, "magnetic_order": "none"}, "notes_on_the_results": {"notes": ["The conductivity would be 10% higher without four-phonon scattering, and unchanged in the relaxation-time approximation.", "Our own correction for the longest sound waves, which phono3py's mesh samples poorly, gives 3% of the conductivity.", "The grains' walls are taken to scatter every phonon. The conductivity in grains includes 0.55 W/(m K) of tunnelling, which was calculated again with the walls' scattering added to the modes' widths. The values by axis within one grain include tunnelling.", "Tunnelling isn't calculated again for the mean values without four-phonon scattering and with one isotope of each element, but is held at 0.55 W/(m K).", "By the fitted force constants, the lowest optical mode at Γ is 46 cm⁻¹, moving the atoms mostly along c, with 91% of its kinetic energy on Rb (90% on Rb1); and the lowest mode of the waves that double the cell, at q = (0, 0, 3/2), is 29 cm⁻¹, moving the atoms mostly perpendicular to c, with 49% of its kinetic energy on Zr and 40% on F (11% on F4). Under 40 cm⁻¹ the fit can be off by tens of cm⁻¹, and can hide a weak instability. A mode can be low because its atoms are heavy, so these shares needn't show which atom is held most loosely.", "At 600 K its phonons are strongly damped. Heat then also shifts their frequencies, which is left out, and can change the value by a third or more.", "A separate calculation of its harmonic spectrum, by frozen waves, found no imaginary mode at its own wavevectors."]}, "run_times": {"this_property": ["Drawing of randomly displaced supercells: 3 s on 4 vCPUs (AMD EPYC).", "r²SCAN single point, 44 runs: from 10 s (108 atoms, 2 k-points) to 59 s (180 atoms, 6 k-points) on 16 vCPUs (AMD EPYC), summing to 15 min.", "r²SCAN DFPT permittivity and Born charges with their ground state (36 atoms, 25 k-points, further k-points of its own for the field's response): 25 s on 16 vCPUs (AMD EPYC).", "phono3py and FourPhonon, phonon Boltzmann transport with three-phonon scattering and randomly sampled four-phonon processes, after a fit of force constants to given forces (36 atoms, 225 three-phonon q-points): 7.4 min on 16 vCPUs (AMD EPYC).", "Together these used 6.1 vCPU-hours."]}}